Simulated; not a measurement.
{"film": "amorphous Ga–Zn oxide (Ga:Zn = 1:1)", "defect": "one H in an oxygen vacancy", "method": "Plane-wave PAW DFT in VASP 6.6.1, with the potentials In_d, Ga_d_GW, Zn, O and H, at 450 eV, in a periodic amorphous cell of about 72 metal atoms, made self-consistent at the one k-point (¼, ¼, ¼). Each run begins with a rough one in PBEsol, which in a charged cell gives a BRMIX warning, as it starts from neutral atoms. Every run is a single point at a structure that r²SCAN relaxed in our DFT code, in a cell that a learned potential had quenched. A defect's structure is a minimum from a search about one site. It needn't be the lowest there, nor its charge the stable one. The cell has one defect for about 100 O, and a uniform background cancels any charge. Its O are matched to the perfect film's by the least movement, which also names any vacant site, and a distance from the defect is from the nearest of that site and its H. r²SCAN and LAK are meta-GGAs, and HSE06 is a screened hybrid. A quadrupole coupling, as NMR sees it, is C_Q = eQV_zz/h, where V_zz is the largest principal value in size of the electric field gradient at the nucleus, with the atoms at rest and no spin. η is that tensor's asymmetry, from 0 to 1, and near 1 the sign of C_Q means little. Q is 2.85783 for ²H, −25.58 for ¹⁷O, 772 for ¹¹⁵In, 107 for ⁷¹Ga and 122 for ⁶⁷Zn, in mb (Pyykkö, Mol. Phys. 116, 1328, 2018), the last good to 8%. The cores are frozen, so their polarisation is left out. The atoms described are any H, any hydroxyl's O, the nearest metal to any H on metal and, where electrons are trapped, the nearby metal or pair of metals whose spheres gain most s electrons in r²SCAN. Beside an H, those must also match the metals that hold the electrons in our DFT code. If that leaves no O or no metal, the most changed one is added, which is that within 4 Å whose 1s level the defect moves most, up or down. In, Ga and Zn count as bonded to O within 2.65, 2.35 and 2.5 Å, and to H within 2.45, 2.2 and 2.25, and H to O within 1.3.", "film's_making": "The film is modelled by 8 cubic, periodic and stoichiometric cells of 162 atoms, with no surface and no hydrogen of their own. A learned potential cooled each from a melt, at 10 K/ps from 1,900 to 700 K, at no pressure. r²SCAN relaxed the cells to zero pressure, though a cube keeps a shear stress of about 1 GPa, and aged them: it put a vacancy (neutral, and +2) or a proton at each O, or a hydride beside each metal atom, relaxed, undid that and relaxed again, and kept any form that was over 0.04 eV lower with no O–O or metal–metal bond. A wider search can still find lower ones. A sputtered or ALD film isn't made so, and its structure may differ.", "known_errors": "Against PySCF's r²SCAN with all electrons in 11 small molecules, the gradients at In, Ga and Zn were on average 10 to 12% too small with the usual potentials, and 2 to 4% with semicore ones, which free the next s and p shells. With either they were about 4% too small at O, and 3% too large at H. In four cells of amorphous InGaZnO₄, semicore potentials raised In's by 10%, Ga's by 9% and Zn's by 4%. No value here is corrected for that. In five defects' cells with the usual potentials, a cutoff of 600 eV or four k-points moved an element's in r²SCAN by under 1% on average. No larger cell was tried, and no second code has repeated a film.", "lab_check": "Against seven measured couplings of Zn, Ga and O in crystalline oxides and hydroxides, r²SCAN's median miss was 20%, which misses our bar of 15%, LAK's 20% and HSE06's 18%. r²SCAN's were 20 to 26% too small at three Ga, 43% at the one Zn, and up to 17% too large at three O. With semicore potentials, which we tried afterwards, its median miss was 18%. We found none at In or H, or in a film.", "series": "Quadrupole couplings: single H atoms in oxygen vacancies in amorphous Ga–Zn oxide (Ga:Zn = 1:1)", "cell": {"name": "cell 8, site 138", "atoms_with_no_defect": "Ga36 Zn36 O90", "side_Å": 12.65, "film's_density_g/cm³": 5.17}, "charge": "+1", "hydrogen_is": "H on metal", "metals_about_the_vacant_site_in_the_perfect_film": "Ga2Zn", "atoms_within_4_Å_of_the_defect_or_described_below,_by_their_numbers_in_this_cell,_xyz_in_Å": "the vacant site: 0.41 0.09 -0.20; H 161: 0.00 0.00 0.00; Ga 0: -0.43 -1.43 0.70; Zn 71: -0.94 1.47 -0.35; O 78: -2.38 0.58 -1.30; O 86: -1.08 -2.61 -0.59; O 87: -1.85 -1.22 1.86; O 149: 1.04 2.11 1.82; O 120: 0.89 -2.25 1.65; O 113: -1.81 1.86 1.39; O 157: 2.91 -0.34 1.33; Ga 24: 3.45 0.64 -0.09; O 73: 1.55 -2.58 -1.56; O 114: -0.24 3.17 -1.01; Ga 21: -0.50 1.83 2.74; Zn 54: 2.00 0.69 2.68; O 81: 2.85 2.37 -0.42; Zn 44: 1.21 3.41 0.41; Ga 29: -2.45 -0.80 -2.48; O 130: 3.70 -0.44 -1.55; Zn 45: 2.12 -3.03 0.34; Ga 30: -0.16 -2.86 -2.21; O 133: 0.20 0.26 3.60; Zn 39: -3.00 0.38 1.99; O 155: -0.95 -1.56 -3.24; O 144: 1.57 2.12 -3.31; Ga 7: 2.97 -1.83 -2.55", "nuclei": [{"nucleus": "²H of atom 161", "is": "an H on metal", "neighbours_(and_how_many_O_each_metal_has)": "Ga at 1.65 Å (3 O), Zn at 1.78 Å (3 O); nearest O at 2.78 and 2.88 Å", "C_Q_MHz": {"r²SCAN": 0.071, "LAK": 0.074, "HSE06": 0.074}, "η": {"r²SCAN": 0.23, "LAK": 0.23, "HSE06": 0.24}}, {"nucleus": "¹⁷O of atom 157", "is": "the most changed O within 4 Å", "neighbours_(and_how_many_O_each_metal_has)": "Ga at 1.80 Å (4 O), Zn at 1.88 Å (3 O), Zn at 1.93 Å (4 O)", "from_the_defect_Å": 2.96, "in_the_perfect_film": "Ga at 1.81 Å (4 O), Zn at 1.85 Å (4 O), Zn at 1.91 Å (4 O)", "moved_from_there_Å": 0.18, "in_the_perfect_film_in_r²SCAN": {"C_Q_MHz": 4.88, "η": 0.28}, "C_Q_MHz": {"r²SCAN": 4.38, "LAK": 4.18, "HSE06": 4.51}, "η": {"r²SCAN": 0.34, "LAK": 0.37, "HSE06": 0.34}}, {"nucleus": "⁷¹Ga of atom 0", "is": "the nearest metal to an H on metal", "neighbours": "O at 1.82, 1.85 and 1.86 Å; H at 1.65 Å; nearest metal Zn at 3.03 Å", "from_the_defect_Å": 1.65, "in_the_perfect_film": "O at 1.82, 1.87, 1.87 and 1.87 Å; nearest metal Zn at 3.01 Å", "moved_from_there_Å": 0.14, "in_the_perfect_film_in_r²SCAN": {"C_Q_MHz": 10.1, "η": 0.72}, "C_Q_MHz": {"r²SCAN": -9.1, "LAK": -9.1, "HSE06": -9.8}, "η": {"r²SCAN": 0.35, "LAK": 0.34, "HSE06": 0.27}}], "other_atoms_within_4_Å": {"columns": "the atom (and its neighbours), its distance from the defect in Å, C_Q in MHz in the perfect film in r²SCAN, the same here in r²SCAN, LAK and HSE06, and η here in r²SCAN", "rows": ["Zn 71 (3 O and 1 H, was 4 O) 1.78 -13.0 16.9 17.1 17.1 0.87", "O 78 (Ga2Zn) 2.78 5.69 5.73 5.32 5.94 0.49", "O 86 (Ga2Zn) 2.88 -3.03 -3.26 -3.11 -3.39 0.98", "O 87 (Ga2Zn) 2.90 5.64 5.32 4.97 5.49 0.37", "O 149 (GaZn2) 2.92 4.08 4.05 3.68 4.23 0.44", "O 120 (GaZn2) 2.93 5.49 5.54 5.26 5.73 0.19", "O 113 (GaZn3) 2.95 -2.62 -2.37 -2.31 -2.44 0.73", "Ga 24 (4 O) 3.09 12.6 16.6 16.6 17.2 0.67", "O 73 (Ga2Zn) 3.21 5.46 5.70 5.28 5.89 0.46", "O 114 (GaZn3) 3.25 2.75 2.60 2.45 2.71 0.62", "Ga 21 (4 O) 3.33 -20.8 -20.0 -19.9 -20.9 0.67", "Zn 54 (4 O) 3.34 25.4 25.8 26.0 26.0 0.53", "O 81 (Ga2Zn2) 3.34 -3.45 -2.57 -2.48 -2.68 0.90", "Zn 44 (5 O) 3.47 19.5 13.2 13.4 13.4 0.87", "Ga 29 (4 O) 3.58 18.5 18.8 18.9 19.4 0.66", "O 130 (Ga3, was Ga2) 3.59 -4.85 5.41 5.16 -5.53 0.97", "Zn 45 (4 O) 3.60 25.9 25.3 25.8 25.7 0.63", "Ga 30 (4 O) 3.61 13.3 12.4 12.5 12.8 0.90", "O 133 (GaZn3) 3.62 4.40 4.51 4.22 4.66 0.56", "Zn 39 (4 O) 3.62 12.0 -14.5 -14.7 -15.0 0.89", "O 155 (Ga3) 3.72 4.57 4.58 4.21 4.78 0.33", "O 144 (Ga2Zn) 3.90 4.91 4.98 4.61 5.16 0.50", "Ga 7 (4 O) 3.97 -17.2 -15.8 -15.7 -16.7 0.17"]}, "run_times": ["r²SCAN ground state, with core levels and field gradients, in VASP, 2 runs (162 atoms): 515 to 551 s each on 16 vCPUs (AMD EPYC).", "LAK ground state, with core levels and field gradients, in VASP (162 atoms): 629 s on 16 vCPUs (AMD EPYC).", "HSE06 ground state, with core levels and field gradients, in VASP (162 atoms): 2,109 s on 16 vCPUs (AMD EPYC)."]}